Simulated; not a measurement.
{"formula": "Tl3YSc2Se6", "space_group": "C2/m", "property": "spin–orbit splittings at the band edges", "method": {"name": "r²SCAN with spin–orbit coupling", "program": "dft", "known_error": "In our tests on 11 semiconductors with no atom heavier than tellurium, r²SCAN's split-off energies were typically 5% under the measured ones (in Carrier and Wei, arXiv:cond-mat/0403409), while its gaps are usually too narrow, and its spin splittings have had only one test against measurement (Sakano et al., arXiv:1205.3005)."}, "notes": ["The bands, and so the gap, were made self-consistent with spin–orbit coupling, with no atom moved.", "The crystal has an inversion, which with time reversal keeps every level twofold, so no band's spins are split.", "The ground state's gap with the coupling is from another run, whose band edges were sought in another way.", "Coordinates of k are in the reciprocal axes of the conventional cell.", "The remaining notes are on the crystal's structure and ground state.", "Without spin–orbit coupling, a narrow gap in r²SCAN+rVV10 of a compound of Sb, Te, Hg or Tl can be too wide as well as too narrow."], "values": {"r²SCAN_gap_without_the_coupling_eV": 1.02, "r²SCAN_gap_with_the_coupling_eV": 0.96, "valence_top_at": "zone-boundary point k = (0, 0, 0.5)", "conduction_bottom_at": "zone-boundary point k = (0, 1, 0)", "valence_spin_splitting_meV": 0, "valence_spin_splitting_coefficient_α_eV_Å": 0, "conduction_spin_splitting_meV": 0, "conduction_spin_splitting_coefficient_α_eV_Å": 0}, "structure": {"cell": {"a": 6.935, "b": 12.003, "c": 8.012, "beta": 106.75}, "sites": [["Tl", "2a", 0, 0, 0], ["Tl", "4g", 0, 0.3374, 0], ["Y", "2d", 0, 0.5, 0.5], ["Sc", "4h", 0, 0.1669, 0.5], ["Se", "4i", 0.2193, 0, 0.6968], ["Se", "8j", 0.24, 0.3268, 0.7005]], "relaxed_in": "r²SCAN+rVV10", "starting_structure": "a calculated one from the Alexandria database"}, "ground_state": {"method": "r²SCAN+rVV10", "program": "dft", "energy_above_hull_meV_per_atom": 6, "magnetic_order": "none"}, "notes_on_the_results": {"notes": ["Without the coupling, neither edge is a threefold level that lies clear of the other bands, so no split-off energy is given."]}, "run_times": {"this_property": ["r²SCAN single point, 2 runs (12 atoms): 14 s (30 k-points) and 29 s (108 k-points) on 4 vCPUs (Intel Xeon).", "r²SCAN single point with band energies (12 atoms, 30 k-points, bands at 77 k-points): 8 s on 16 vCPUs (Intel Xeon).", "r²SCAN single point with band energies, 2 runs (12 atoms, 30 k-points): 16 s (bands at 10 k-points) and 27 s (bands at 31 k-points) on 4 vCPUs (Intel Xeon).", "r²SCAN+SOC single point with band energies (12 atoms, 30 k-points, with a search for the band edges over many further k-points): 22 s on 16 vCPUs (Intel Xeon).", "Together these used 14 vCPU-minutes."]}}